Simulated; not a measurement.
{"material": "amorphous SiO₂/largely crystalline HfO₂ with an oxide layer of 50% Eu and 50% La", "family": "dipole layers between amorphous silica and largely crystalline hafnia", "design": {"dopant": "La", "codopant": "Eu", "share": 50}, "added_cations_1e14_per_cm2": {"Eu": 3.63, "La": 3.63}, "method": "Learned potentials made this structure. NEP89 quenched the two films, and PET-MAD relaxed them, and then, with every mass set to 25 u, melted the middle of the stack at 5000 K, held it at 3200 K for 4.5 ps, cooled it to 1400 K in 9 ps and then to 100 K, and relaxed it. r²SCAN in VASP at 420 eV (PAW, Γ point, dipole correction) then relaxed it for up to 12 steps, towards 0.12 eV/Å. Atoms tagged 0 stayed where the potentials put them, and those tagged 2 moved as one body. A threshold shift is the vacuum step of a blank, which is the same stack with a layer of HfO₂, less this stack's. The learned potential is poor for open 4f shells, so it melted Y in place of Eu, and only the DFT relaxation tells the two apart. There Eu is trivalent, with its 4f electrons held in the core, so their levels are left out of the gap. Our DFT code has no PAW file of Eu, Gd or Yb with 4f in the core, so VASP calculated these cells. The undoped ones are our DFT code's.", "check_against_measurements": "This method missed its check: for six elements, differences between mean shifts were 0.32 V off, where 0.25 was allowed and predicting no change gives 0.44. That supports a large change's direction, and not its size. The other quantities are unchecked. No measured shift was compared for Eu.", "limits": "There is no silicon channel, gate metal or fixed charge, and the layer was put at the interface by hand. The potentials have no explicit long-range electrostatics. PET-MAD's energies favour large dipoles more than r²SCAN's do, so it probably exaggerates differences between layers. The slab's free faces can set its gap. The melt's height is fixed by an assumed volume for each oxide, which the added thickness mostly repeats.", "note": "This is one small glass. Its step scatters from glass to glass by 0.6 to 1.2 V, depending on the layer, so only the mean of many is a prediction. A state's shares are of its weight inside VASP's PAW spheres, and another division would give other shares.", "zero_of_the_shifts": "The blank only adds HfO₂ to HfO₂, which should shift nothing, yet its vacuum step lies 0.26 ± 0.05 V from that of the stack with no layer, for an unknown cause. So the zero of these shifts is unsure by about that much, and those from the blank were mostly more negative than the measured ones.", "threshold_shift_of_all_cells_V": {"mean": -0.536, "standard_error": 0.068, "cells": 127, "mean_from_the_stack_with_no_layer": -0.275}, "r2SCAN": {"vacuum_step_hafnia_less_silica_eV": -1.544, "slab_gap_eV": 3.691, "highest_filled_state_shares": {"O": 0.97, "Si": 0.0, "Hf": 0.0, "La": 0.01, "Eu": 0.01}, "lowest_empty_state_shares": {"O": 0.15, "Si": 0.0, "Hf": 0.85, "La": 0.0, "Eu": 0.0}, "threshold_shift_V": 0.537, "largest_force_left_eV_per_angstrom": 0.572, "dopants": {"Eu": {"effective_coordination_number": 5.85, "oxygen_bond_angstrom": 2.367, "share_of_its_oxygens_on_Si": 0.38, "share_of_its_oxygens_on_Hf": 0.71}, "La": {"effective_coordination_number": 6.12, "oxygen_bond_angstrom": 2.475, "share_of_its_oxygens_on_Si": 0.4, "share_of_its_oxygens_on_Hf": 0.68}}, "Si_O_Si_bridges": 41, "oxygens_on_one_Si": 13, "O_O_bonds": 0}, "structure_from_the_learned_potentials": {"cell_angstrom": [10.5, 10.5, 29.0], "elements": "O Si O Si O O O O O O Si O Si O O O O Si O Si O O O Si O O Si O O O O Si Si Si O O Si O Si O O O O O O O Si Si Si O Si O Si Si O Si O O O O Si O Si Si O O O O O O Si O O Hf O O Hf Hf Hf Hf O Hf O O Hf O Hf Hf Hf Hf O Hf O O O Hf O O Hf Hf O O O O O O O O O O O Hf Hf O O O O O Hf O Hf Hf O Hf Hf O O O Hf O O O O O O O Hf O O O O O O O La Eu O O O Eu Eu O Eu O O La O O O O La O O La", "tags": "01110011101001001010010001100110000011100011000111010000011110111111101121121222211212222111122112211222212212121121222121121112222112111112121111111111111111111111", "positions_angstrom": [[3.092, 1.121, 7.406], [1.324, 9.064, 10.467], [5.336, 6.101, 9.544], [6.106, 7.379, 10.246], [2.183, 6.984, 5.615], [3.866, 6.94, 7.656], [1.81, 2.064, 9.585], [0.734, 7.538, 10.275], [4.032, 8.1, 13.674], [9.058, 6.115, 8.324], [3.708, 7.684, 12.15], [5.565, 9.463, 7.248], [1.804, 0.98, 8.372], [0.163, 4.786, 9.464], [3.583, 2.873, 5.592], [0.832, 9.074, 6.254], [8.402, 3.818, 10.35], [8.568, 6.41, 6.814], [4.989, 8.048, 11.222], [7.041, 9.083, 7.81], [3.903, 4.361, 7.889], [0.654, 8.083, 13.588], [1.005, 6.893, 7.927], [4.42, 4.039, 6.375], [9.868, 6.897, 5.924], [9.4, 6.279, 12.542], [7.694, 2.65, 11.334], [9.535, 0.22, 5.246], [8.294, 2.97, 7.875], [0.398, 2.039, 11.867], [8.114, 8.584, 13.042], [8.001, 0.454, 5.778], [0.483, 0.132, 5.98], [3.167, 1.306, 5.801], [6.786, 10.088, 5.04], [8.024, 4.979, 6.191], [2.559, 4.829, 12.856], [7.01, 6.39, 13.829], [7.315, 2.588, 14.44], [7.524, 7.674, 7.056], [7.779, 2.079, 5.6], [0.487, 0.898, 7.427], [6.771, 8.576, 9.337], [1.177, 5.4, 13.504], [7.997, 10.326, 7.307], [5.934, 3.531, 6.582], [3.774, 6.914, 6.011], [9.083, 4.43, 9.004], [1.866, 2.242, 11.225], [1.839, 9.969, 9.194], [7.532, 3.424, 6.523], [3.307, 6.12, 12.182], [3.947, 5.738, 8.762], [5.308, 9.598, 5.651], [4.627, 8.132, 5.3], [0.841, 7.464, 6.403], [4.285, 0.281, 5.234], [7.282, 6.788, 11.165], [7.632, 3.184, 12.891], [2.847, 1.201, 11.991], [9.96, 0.709, 12.017], [4.343, 5.45, 5.547], [1.046, 6.203, 9.355], [7.923, 6.998, 12.643], [8.355, 3.353, 15.394], [2.552, 8.749, 11.571], [2.384, 3.742, 11.634], [2.6, 5.783, 9.65], [8.562, 1.231, 11.379], [1.712, 0.873, 5.169], [0.067, 6.564, 13.644], [6.166, 2.343, 10.978], [3.779, 3.252, 21.953], [9.529, 9.004, 14.678], [10.04, 0.196, 13.568], [8.979, 8.498, 23.908], [1.32, 8.6, 17.616], [10.276, 3.247, 23.536], [2.365, 8.5, 22.435], [5.028, 3.248, 23.537], [6.5, 10.248, 22.145], [6.416, 1.529, 18.598], [2.586, 1.427, 15.887], [9.028, 6.747, 21.95], [9.093, 10.386, 19.823], [8.979, 1.5, 23.907], [10.276, 6.747, 23.535], [10.277, 10.247, 23.536], [7.613, 1.498, 22.432], [4.011, 10.429, 16.524], [4.918, 3.868, 18.562], [3.57, 3.099, 19.82], [3.459, 4.092, 13.967], [9.028, 10.246, 21.95], [3.73, 8.5, 23.911], [6.496, 5.102, 18.528], [2.358, 3.067, 18.223], [3.73, 5.004, 23.912], [2.364, 5.001, 22.436], [3.682, 6.833, 19.779], [5.238, 8.771, 16.146], [0.92, 4.998, 23.958], [3.73, 1.501, 23.91], [8.98, 4.999, 23.908], [1.251, 6.75, 22.147], [7.864, 8.866, 15.721], [9.03, 3.248, 21.949], [6.173, 8.497, 23.956], [10.3, 3.677, 17.767], [6.501, 3.247, 22.147], [5.904, 5.768, 16.674], [5.027, 10.247, 23.537], [1.288, 4.901, 18.17], [8.222, 8.425, 20.134], [6.172, 1.497, 23.958], [2.697, 5.058, 20.079], [1.25, 3.248, 22.148], [1.251, 10.25, 22.148], [7.614, 4.998, 22.432], [7.772, 1.56, 20.354], [2.363, 1.499, 22.436], [9.27, 6.581, 19.711], [0.089, 9.508, 18.908], [7.613, 8.498, 22.432], [3.643, 10.387, 19.831], [10.406, 4.904, 19.985], [4.952, 1.571, 19.979], [3.779, 10.249, 21.952], [5.027, 6.747, 23.536], [6.5, 6.747, 22.145], [3.779, 6.751, 21.952], [7.806, 5.073, 20.264], [7.122, 0.982, 14.253], [0.922, 8.498, 23.96], [8.177, 6.307, 18.002], [2.457, 1.456, 20.361], [9.16, 3.29, 19.678], [5.572, 6.715, 19.366], [3.045, 7.329, 17.986], [0.922, 1.497, 23.96], [2.529, 10.302, 18.089], [6.172, 4.997, 23.958], [4.401, 0.226, 14.419], [2.806, 8.556, 20.341], [0.693, 1.483, 17.33], [3.901, 3.326, 16.167], [5.148, 1.561, 17.021], [0.192, 9.985, 11.19], [7.536, 3.252, 18.364], [6.262, 9.419, 14.255], [7.902, 5.473, 15.558], [2.609, 8.824, 15.913], [3.883, 6.978, 15.873], [10.201, 1.604, 19.494], [5.122, 9.933, 18.558], [4.827, 2.253, 12.814], [2.55, 5.159, 16.575], [9.735, 6.729, 15.062], [7.825, 0.107, 18.246], [0.186, 9.62, 16.199], [6.883, 8.467, 17.803], [5.799, 3.17, 14.795], [0.4, 6.844, 18.346], [2.208, 10.037, 13.812]]}, "structure_after_r2SCAN": {"cell_angstrom": [10.5, 10.5, 29.0], "elements": "O Si O Si O O O O O O Si O Si O O O O Si O Si O O O Si O O Si O O O O Si Si Si O O Si O Si O O O O O O O Si Si Si O Si O Si Si O Si O O O O Si O Si Si O O O O O O Si O O Hf O O Hf Hf Hf Hf O Hf O O Hf O Hf Hf Hf Hf O Hf O O O Hf O O Hf Hf O O O O O O O O O O O Hf Hf O O O O O Hf O Hf Hf O Hf Hf O O O Hf O O O O O O O Hf O O O O O O O La Eu O O O Eu Eu O Eu O O La O O O O La O O La", "tags": "01110011101001001010010001100110000011100011000111010000011110111111101121121222211212222111122112211222212212121121222121121112222112111112121111111111111111111111", "positions_angstrom": [[3.092, 1.121, 7.406], [1.294, 9.098, 10.393], [5.322, 6.12, 9.557], [6.102, 7.402, 10.237], [2.183, 6.984, 5.615], [3.866, 6.94, 7.656], [1.813, 2.125, 9.533], [0.762, 7.554, 10.26], [4.004, 8.434, 13.574], [9.058, 6.115, 8.324], [3.675, 7.896, 12.083], [5.565, 9.463, 7.248], [1.804, 0.98, 8.372], [0.198, 4.785, 9.418], [3.583, 2.873, 5.592], [0.832, 9.074, 6.254], [8.396, 3.973, 10.293], [8.568, 6.41, 6.814], [4.993, 8.14, 11.177], [7.041, 9.083, 7.81], [3.903, 4.361, 7.889], [0.727, 8.237, 13.572], [1.005, 6.893, 7.927], [4.42, 4.039, 6.375], [9.868, 6.897, 5.924], [9.481, 6.46, 12.454], [7.809, 2.786, 11.28], [9.535, 0.22, 5.246], [8.294, 2.97, 7.875], [0.495, 2.026, 11.828], [8.081, 8.671, 12.955], [8.001, 0.454, 5.778], [0.483, 0.132, 5.98], [3.167, 1.306, 5.801], [6.786, 10.088, 5.04], [8.024, 4.979, 6.191], [2.536, 5.029, 12.793], [7.115, 6.41, 13.798], [7.627, 2.728, 14.293], [7.524, 7.674, 7.056], [7.779, 2.079, 5.6], [0.487, 0.898, 7.427], [6.781, 8.591, 9.333], [1.163, 5.518, 13.505], [7.997, 10.326, 7.307], [5.934, 3.531, 6.582], [3.774, 6.914, 6.011], [9.114, 4.471, 8.951], [1.926, 2.384, 11.157], [1.852, 9.976, 9.133], [7.532, 3.424, 6.523], [3.213, 6.362, 12.148], [3.947, 5.738, 8.762], [5.308, 9.598, 5.651], [4.627, 8.132, 5.3], [0.841, 7.464, 6.403], [4.285, 0.281, 5.234], [7.271, 6.81, 11.149], [8.12, 3.278, 12.805], [3.003, 1.417, 11.871], [9.939, 0.779, 11.839], [4.343, 5.45, 5.547], [1.062, 6.208, 9.352], [7.956, 7.061, 12.603], [8.798, 3.123, 15.332], [2.536, 8.936, 11.491], [2.311, 3.917, 11.608], [2.608, 5.788, 9.647], [8.616, 1.344, 11.112], [1.712, 0.873, 5.169], [0.091, 6.73, 13.617], [6.245, 2.547, 11.092], [3.702, 4.034, 21.701], [9.477, 9.134, 14.56], [9.923, 0.289, 13.386], [8.902, 9.28, 23.656], [1.191, 9.337, 17.426], [10.199, 4.029, 23.284], [2.288, 9.282, 22.183], [4.951, 4.029, 23.285], [6.423, 11.03, 21.893], [6.279, 2.257, 18.39], [2.526, 2.084, 15.724], [8.951, 7.528, 21.698], [9.007, 11.182, 19.56], [8.902, 2.282, 23.655], [10.199, 7.529, 23.283], [10.2, 11.028, 23.284], [7.536, 2.279, 22.18], [3.925, 11.06, 16.335], [4.797, 4.531, 18.417], [3.363, 3.852, 19.603], [3.562, 4.394, 13.856], [8.951, 11.028, 21.698], [3.653, 9.282, 23.659], [6.32, 5.826, 18.348], [2.147, 3.881, 18.017], [3.653, 5.786, 23.66], [2.287, 5.782, 22.184], [3.538, 7.581, 19.581], [5.161, 9.351, 16.032], [0.843, 5.78, 23.706], [3.653, 2.283, 23.658], [8.902, 5.781, 23.656], [1.174, 7.531, 21.895], [7.801, 9.347, 15.549], [8.953, 4.03, 21.697], [6.096, 9.279, 23.704], [10.094, 4.582, 17.391], [6.424, 4.029, 21.895], [5.71, 6.14, 16.457], [4.95, 11.029, 23.285], [1.127, 5.714, 17.878], [8.132, 9.197, 19.91], [6.095, 2.279, 23.706], [2.589, 5.816, 19.915], [1.173, 4.03, 21.896], [1.174, 11.032, 21.896], [7.537, 5.779, 22.18], [7.672, 2.374, 20.099], [2.286, 2.281, 22.184], [9.128, 7.329, 19.484], [-0.045, 10.302, 18.644], [7.536, 9.28, 22.181], [3.522, 11.145, 19.586], [10.276, 5.64, 19.707], [4.785, 2.322, 19.731], [3.702, 11.031, 21.7], [4.95, 7.529, 23.284], [6.423, 7.529, 21.893], [3.702, 7.532, 21.7], [7.674, 5.785, 20.05], [7.012, 1.264, 13.996], [0.844, 9.28, 23.708], [7.983, 7.005, 17.848], [2.316, 2.205, 20.133], [9.025, 4.071, 19.388], [5.393, 7.469, 19.062], [2.737, 7.868, 17.825], [0.844, 2.279, 23.708], [2.438, 10.987, 17.875], [6.095, 5.778, 23.706], [4.299, 0.651, 14.285], [2.683, 9.316, 20.1], [0.457, 2.343, 16.862], [3.892, 4.022, 16.085], [5.091, 2.209, 16.782], [0.134, 10.022, 11.048], [7.405, 4.016, 18.024], [6.185, 9.69, 14.039], [7.893, 5.399, 15.572], [2.567, 9.478, 15.777], [3.785, 7.533, 15.77], [10.042, 2.412, 19.091], [5.032, 10.666, 18.373], [4.9, 2.525, 12.889], [2.372, 5.807, 16.27], [9.694, 6.921, 14.994], [7.698, 0.858, 18.044], [0.094, 10.058, 15.943], [6.827, 9.192, 17.629], [6.337, 3.676, 14.724], [0.185, 7.628, 18.15], [2.102, 10.394, 13.647]]}, "run_times": ["melt and quench of 2 cells with the learned potential PET-MAD, 64 runs (164 atoms): 2,066 to 4,894 s each on 4 vCPUs (AMD EPYC, Intel Xeon).", "r²SCAN relaxation in VASP, 127 runs (164 atoms): 2,316 to 6,812 s each on 16 vCPUs (AMD EPYC, Intel Xeon).", "HSE06 single point in VASP, 4 runs (164 atoms): 1,960 to 2,099 s each on 16 vCPUs (AMD EPYC)."]}